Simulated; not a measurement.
{"formula": "LaSc2Co", "space_group": "C2/m", "property": "magnetic ground state among collinear orders", "method": {"name": "r²SCAN", "program": "dft", "known_error": "On metals of V to Ni other than oxides and halides in our tests, it told rightly whether a magnet has a net moment or is an antiferromagnet in 82 of 96, made strong magnets' net moments 14% too large on average, and gave moments to 13 of 22 that have no magnetic order. Its competing phases and elements may have used any of our builds. Put on one zero, their energies agreed within 0.13 meV per atom in nine of ten, but about one magnetic run in fifty ended in another state."}, "notes": ["The moments are spins alone, and a site's is that within a sphere whose radius is about 0.4 of its atom's shortest bond.", "A label such as Sc2 counts that element's sites, in the structure's order.", "r²SCAN puts the magnetic metals Cr, Fe and Co too low in energy beside many of their compounds, so one that has been made can seem unstable, most of all where that element is among its competing phases.", "Plain r²SCAN's moments in the antiferromagnetic metals that we tested were about right where the measured ones are large, but 1 to 2 μB too high where those are about 2 μB or less. Plain r²SCAN also gives moments, small or large, to many metals that have no magnetic order."], "caution": "Some of these results are doubtful; see the notes after them.", "values": {"magnetic_order": "antiferromagnetic", "kind_of_order_is_decided_in_this_method": false, "net_moment_μB_per_formula_unit": 0.0, "site_moments_μB": {"La": [0.08, -0.08], "Sc2": [0.05, -0.05], "Sc1": [0.2, -0.2], "Co": [1.03, -1.03]}, "list_of_orders_from_another_structure_or_filling": [{"order": "the ground state's order (spins opposed in none of the Co–Co pairs at 3.44 Å, half at 4.83 Å and none at 6.34 Å)", "energy_meV_per_magnetic_atom": -2.6}, {"order": "spins opposed in none of the Co–Co pairs at 3.44 Å, all at 4.83 Å and all at 6.34 Å", "energy_meV_per_magnetic_atom": -1.7}, {"order": "parallel spins on Co", "energy_meV_per_magnetic_atom": 0}, {"order": "spins opposed in none of the Co–Co pairs at 3.44 Å, all at 4.83 Å and none at 6.34 Å", "energy_meV_per_magnetic_atom": 0.0}, {"order": "spins opposed in all of the Co–Co pairs at 3.44 Å, half at 4.83 Å and half at 6.34 Å (0.3 μB on Co)", "energy_meV_per_magnetic_atom": 31}]}, "structure": {"cell": {"a": 12.366, "b": 3.428, "c": 9.092, "beta": 92.16}, "sites": [["La", "4i", 0.0689, 0, 0.2663], ["Sc", "4i", 0.3387, 0, 0.4068], ["Sc", "4i", 0.352, 0, 0.0553], ["Co", "4i", 0.2499, 0, 0.7777]], "relaxed_in": "r²SCAN", "starting_structure": "a calculated one from the Alexandria database"}, "ground_state": {"method": "r²SCAN", "program": "dft", "energy_above_hull_meV_per_atom": 106}, "notes_on_the_results": {"notes": ["By their coarse meshes of k-points, the list's energies can be several meV off.", "The runs in the list of orders had another structure, spin state or filling of the orbitals than the ground state, so their energies don't measure the coupling of its spins.", "The crystal's relaxation began in space group Cmcm with 8 atoms in the primitive cell, and didn't keep that symmetry.", "The magnetic order is undecided, since the lowest states are too close to rank with confidence. One of them has a net moment of 0.4 μB per formula unit, and the values are for another. Spins are parallel out to 3.43 Å, and opposed in all of the Co–Co pairs at 4.39 Å and in none at 5.33 Å. The spins form (001) layers 4.0 to 5.0 Å apart, two up and two down.", "This is the lowest state found from 13 collinear starts. The list's distances and energies, per Co, are from rougher runs with fewer k-points, on the structure to which parallel spins first relaxed. With the two compared states relaxed and with the full k-points, this state lies 1.1 meV per Co below the state whose large Co spins are parallel. The list leaves out further states, from +3.1 up.", "Parallel spins gain 26 meV per Co by a distortion that changes the crystal's symmetry, to which an opposed order led, and the comparison allows for that."]}}